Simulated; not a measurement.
{"formula": "RbLiZrTe3", "space_group": "P2_1/m", "property": "effective masses", "method": {"name": "r²SCAN+rVV10 without spin–orbit coupling or phonons, as the bare bands' conductivity masses, averaged over each edge's carriers at 300 K", "program": "The DFT code and BoltzTraP2 26.3.1", "known_error": "In our tests against HSE06 with spin–orbit coupling, r²SCAN's mean masses were 8% off for the electrons of 12 semiconductors and 13% off for the holes of nine, which were mostly too light."}, "notes": ["A carrier's mass is the harmonic mean over directions.", "The distance to the next band is the least at one k-point, among the states within 0.1 eV of the edge.", "Spin–orbit coupling on its heavy atoms can change the masses markedly.", "Values are capped at 50 mₑ. A heavier mass is only rough, and the interpolation's noise can make it far too light.", "Coordinates of k are in the reciprocal axes of the conventional cell.", "The remaining notes are on the crystal's structure and ground state.", "Without spin–orbit coupling, a narrow gap in r²SCAN+rVV10 of a compound of Sb, Te, Hg or Tl can be too wide as well as too narrow.", "With spin–orbit coupling a gap in r²SCAN+rVV10 is usually too narrow, so it needn't be nearer the real one than the gap without."], "structure": {"cell": {"a": 9.44, "b": 4.264, "c": 10.394, "beta": 109.81}, "sites": [["Rb", "2e", 0.2247, 0.25, 0.2653], ["Li", "2e", 0.0767, 0.25, 0.6026], ["Zr", "2e", 0.684, 0.25, 0.1568], ["Te", "2e", 0.118, 0.25, 0.8752], ["Te", "2e", 0.5365, 0.25, 0.8537], ["Te", "2e", 0.7694, 0.25, 0.4451]], "relaxed_in": "r²SCAN+rVV10", "starting_structure": "a calculated one from the Alexandria database"}, "values": {"electron_mass_mₑ": 0.79, "electron_masses_by_direction_mₑ": {"along b": 0.3, "along a": 2.2, "normal to the ab plane": "over 50"}, "electron_density_of_states_mass_mₑ": 2.2, "effective_density_of_conduction_states_at_300_K_per_cm3": 8.1e+19, "conduction_bottom_at": "zone-boundary point k = (0, 0, 0.5)", "distance_to_the_next_conduction_band_eV": 0.18, "hole_mass_mₑ": 0.54, "hole_masses_by_direction_mₑ": {"along b": 0.33, "at 2° from [101]": 0.42, "at 4° from [10−1]": 7.4}, "hole_density_of_states_mass_mₑ": 1.6, "effective_density_of_valence_states_at_300_K_per_cm3": 4.9e+19, "valence_top_at": "Γ", "distance_to_the_next_valence_band_eV": 0.0}, "ground_state": {"method": "r²SCAN+rVV10", "program": "dft", "energy_above_hull_meV_per_atom": 0, "magnetic_order": "none"}, "notes_on_the_results": {"notes": ["The conduction band comes within 0.02 eV of its bottom at Γ too.", "Electrons, whose edge lies at the zone-boundary point k = (0, 0, 0.5): 0.30 mₑ along b, 2.25 along a and 100 normal to the ab plane, with a harmonic mean of 0.79. Their band comes within 0.02 eV of that edge at Γ, where the gap counts as direct. Their density-of-states mass, with all bands and valleys, is 2.19 mₑ. At the edge's own wavevector, the next band lies 0.26 eV higher. Among the states within 0.1 eV of the edge, that vertical distance falls to about 0.18 eV."]}, "run_times": {"this_property": ["r²SCAN+rVV10 single point with band energies, 6 runs (12 atoms, 60 k-points): from 15 s (bands at 46 k-points) to 36 s (bands at 320 k-points) on 16 vCPUs (Intel Xeon), summing to 2.6 min.", "r²SCAN+rVV10 single point with band energies (12 atoms, 60 k-points, bands at 2 k-points): 24 s on 4 vCPUs (Intel Xeon).", "BoltzTraP2, band interpolation and Boltzmann transport (12 atoms, 5 bands, 693 irreducible k-points): 16 s on 4 vCPUs (AMD EPYC).", "Together these used 45 vCPU-minutes."]}}